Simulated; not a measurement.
{"formula": "Ti4C2AsS", "space_group": "P-6m2", "property": "electric field gradients and quadrupole couplings", "method": {"name": "r²SCAN", "program": "dft", "known_error": "In our tests on 74 crystals, 83 quadrupole couplings of various elements lay typically 10% from the measured ones, and within 25% four times in five, though small ones can be far off."}, "notes": ["The gradients are for atoms at rest. Vzz is the tensor's principal value of largest size. A coupling is the size of eQVzz/h, for the isotope's tabulated quadrupole moment Q (Stone, IAEA, INDC(NDS)-0833, 2021). A site's number counts its element's sites in the structure's order."], "caution": "Some of these results are doubtful; see the notes after them.", "values": {"sites": {"Ti1": {"Vzz_1e21_V_per_m2": 0.23, "asymmetry": 0.0, "isotope": "49Ti", "quadrupole_coupling_size_MHz": 1.35, "highest_NQR_line_MHz": 0.289}, "Ti2": {"Vzz_1e21_V_per_m2": 0.3, "asymmetry": 0.0, "isotope": "49Ti", "quadrupole_coupling_size_MHz": 1.8, "highest_NQR_line_MHz": 0.385}, "C": {"Vzz_1e21_V_per_m2": 0.28, "asymmetry": 0.0}, "As": {"Vzz_1e21_V_per_m2": -9.5, "asymmetry": 0.0, "Vzz_axis": "along c", "isotope": "75As", "quadrupole_coupling_size_MHz": 71.5, "highest_NQR_line_MHz": 35.7}, "S": {"Vzz_1e21_V_per_m2": 2.16, "asymmetry": 0.0, "isotope": "33S", "quadrupole_coupling_size_MHz": 3.62, "highest_NQR_line_MHz": 1.81}}}, "structure": {"cell": {"a": 3.205, "c": 11.57}, "sites": [["Ti", "2g", 0, 0, 0.3535], ["Ti", "2h", "1/3", "2/3", 0.1591], ["C", "2i", "2/3", "1/3", 0.2564], ["As", "1a", 0, 0, 0], ["S", "1d", "1/3", "2/3", 0.5]], "relaxed_in": "r²SCAN", "starting_structure": "a calculated one from the Open Quantum Materials Database"}, "ground_state": {"method": "r²SCAN", "program": "dft", "energy_above_hull_meV_per_atom": 8, "magnetic_order": "none"}, "notes_on_the_results": {"notes": ["By Löwdin's projections, As's p orbital along the axis of Vzz holds 1.37 electrons, and the two across it 1.22 each on average. These counts move charge from anions to cations, so they compare only between sites with like neighbours, and to about 0.03 electron. In our tests an imbalance of under 0.2 electron followed the gradient poorly.", "At Ti1, Ti2, C and S, a coarser mesh of k-points may change the gradient by up to a quarter, or by 0.04 × 10²¹ V/m² where it is small."]}, "run_times": {"this_property": ["r²SCAN single point with electric field gradients (8 atoms, 4,375 k-points): 15 s on 16 vCPUs (AMD EPYC).", "r²SCAN single point with electric field gradients (8 atoms, 2,400 k-points): 35 s on 4 vCPUs (AMD EPYC).", "r²SCAN single point (8 atoms, 1,125 k-points): 22 s on 4 vCPUs (AMD EPYC).", "Together these used 7.8 vCPU-minutes."]}}